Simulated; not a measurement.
{"formula": "Ba3Sn11", "space_group": "Immm", "property": "electric field gradients and quadrupole couplings", "method": {"name": "r²SCAN", "program": "dft", "known_error": "In our tests on 74 crystals, 83 quadrupole couplings of various elements lay typically 10% from the measured ones, and within 25% four times in five, though small ones can be far off."}, "notes": ["The gradients are for atoms at rest. Vzz is the tensor's principal value of largest size. A coupling is the size of eQVzz/h, for the isotope's tabulated quadrupole moment Q (Stone, IAEA, INDC(NDS)-0833, 2021). A site's number counts its element's sites in the structure's order.", "Spin–orbit coupling is left out, which can move the gradients at and beside Sn. In our tests it moved some heavy elements' by next to nothing, and Bi's in Bi₂Se₃ by over half.", "The remaining notes are on the crystal's structure and ground state.", "r²SCAN puts grey tin, the reference for Sn, about 0.1 eV per atom too far below white tin, the metal (against the real difference in Mehl et al., arXiv:2010.07168). So a metal's formation energy can be about 0.1 eV too high for each Sn atom, as our fit to measured intermetallics also finds, with a wide scatter. That changes its energy above the hull only where elemental Sn is a competing phase."], "caution": "Some of these results are doubtful; see the notes after them.", "structure": {"cell": {"a": 5.291, "b": 11.29, "c": 15.062}, "sites": [["Ba", "2a", 0, 0, 0], ["Ba", "4i", 0, 0, 0.3098], ["Sn", "2d", 0.5, 0, 0.5], ["Sn", "4h", 0, 0.2029, 0.5], ["Sn", "8l", 0, 0.275, 0.1417], ["Sn", "8l", 0, 0.3605, 0.3394]], "relaxed_in": "r²SCAN", "starting_structure": "a calculated one from the Alexandria database"}, "values": {"sites": {"Ba1": {"Vzz_1e21_V_per_m2": -2.35, "asymmetry": 0.95, "Vzz_axis": "along b", "isotope": "137Ba", "quadrupole_coupling_size_MHz": 13.4, "highest_NQR_line_MHz": 7.65}, "Ba2": {"Vzz_1e21_V_per_m2": -1.81, "asymmetry": 0.11, "Vzz_axis": "along b", "isotope": "137Ba", "quadrupole_coupling_size_MHz": 10.3, "highest_NQR_line_MHz": 5.17}, "Sn1": {"Vzz_1e21_V_per_m2": 13.7, "asymmetry": 0.14}, "Sn2": {"Vzz_1e21_V_per_m2": 12.1, "asymmetry": 0.52}, "Sn3": {"Vzz_1e21_V_per_m2": -9.56, "asymmetry": 0.02}, "Sn4": {"Vzz_1e21_V_per_m2": 3.74, "asymmetry": 0.48}}}, "ground_state": {"method": "r²SCAN", "program": "dft", "energy_above_hull_meV_per_atom": 113, "magnetic_order": "none"}, "notes_on_the_results": {"notes": ["At Ba2, a coarser mesh of k-points changes the gradient by 5%.", "At Sn1, Sn2, Sn3 and Sn4, a coarser mesh of k-points may change the gradient by up to a quarter, or by 0.04 × 10²¹ V/m² where it is small.", "Where the asymmetry is near 1, Vzz's sign and axis say little."]}, "run_times": {"this_property": ["r²SCAN single point with electric field gradients, 2 runs (14 atoms): 9 s (288 k-points) and 30 s (432 k-points) on 16 vCPUs."]}}